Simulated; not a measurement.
{"formula": "TmMn2", "space_group": "P6_3/mmc", "property": "orbital make-up of the electronic states", "method": {"name": "r²SCAN, with Löwdin's projections of the states", "program": "our DFT code", "known_error": "In our tests on 61 crystals, our DFT code and VASP agreed within 0.05 eV on a centre and 1 point on a share nine times in ten, but another choice of orbitals often changes a share by 10 to 60% of itself, and typically moves a centre by 0.1 eV, or by 0.3 for an early metal's d and 0.7 for a metal's p."}, "notes": ["Our DFT code projects the states on free atoms' orbitals, made orthogonal by Löwdin's method, and our own script averages over energy, so counts and shares are approximate.", "A shell's centre is the mean energy of the middle 80% of its filled states, over all its element's atoms, and its marks are the means around their 10% and 90% points. Its count includes its share of the bonds, so a formally empty shell has one too.", "Energies are from the Fermi level, and states are counted down to −12 eV, or −17 for Tm 5d. A shell may have gaps between its marks, so its centre is a mean and needn't be a level. Weight in a distant band can pull a mark far out, and the centre too.", "Densities of states are of both spins, and are converged to about 5%, except beside narrow peaks and in dips. Those at the Fermi level are averaged over about 0.1 eV, so beside a steep edge they take in its tail.", "The rest of the states lies in shells that aren't named, such as most elements' outer s, or in no orbital, as between the atoms. Most metals' empty p shells aren't projected on, so their neighbours' counts and shares take in part of that weight.", "The d shell of Tm is wide enough to take in part of the neighbours' states, so its weight in the filled states and at the Fermi level can be too high.", "The remaining notes are on the crystal's structure and ground state.", "A real form can lie above another if it is made at high pressure or temperature. DFT can also misrank two forms, as r²SCAN puts rutile above anatase, and hcp Co above bcc.", "Tm is calculated as trivalent, with its 4f electrons held in the core, so their moment and levels are left out. Its PAW file is pslibrary's, regenerated with an added f projector that was set by agreement with VASP.", "r²SCAN can give a metal moments that are too large, or that the real one lacks, and can choose the wrong order.", "r²SCAN's large moments on Mn made several metals' volumes over 5% too large in our tests."], "caution": "The crystal's structure or ground state is in some doubt; see the notes after the results.", "structure": {"cell": {"a": 5.459, "c": 8.935}, "sites": [["Tm", "4f", "1/3", "2/3", 0.0622], ["Mn", "2a", 0, 0, 0], ["Mn", "6h", 0.832, 0.664, 0.25]], "relaxed_in": "r²SCAN", "starting_structure": "a calculated one from the Materials Project"}, "values": {"filled_shells": {"Tm 5d": {"electrons_per_atom": 2.4, "centre_eV": -1.74, "lower_mark_eV": -4.2, "upper_mark_eV": -0.3}, "Mn 3d": {"electrons_per_atom": 5.5, "centre_eV": -3.22, "lower_mark_eV": -4.1, "upper_mark_eV": -1.2}}, "states_at_the_fermi_level_per_eV_per_atom": 0.73, "mean_states_per_eV_per_atom_in_ranges_from_the_fermi_level": {"−1.5 to 0 eV": 0.81, "−0.3 to 0 eV": 0.92, "0 to 0.3 eV": 0.76, "0 to 1.5 eV": 1.18}, "shares_at_the_fermi_level_percent": {"Mn 3d": 47, "Tm 5d": 32, "the rest": 21}, "states_at_the_fermi_level_per_eV_per_atom_of_its_element": {"Tm 5d": 0.7, "Mn 3d": 0.52}}, "ground_state": {"method": "r²SCAN", "program": "our DFT code", "energy_above_hull_meV_per_atom": 10, "magnetic_order_without_4f_moments": "antiferromagnetic"}, "notes_on_the_results": {"notes": ["Within 1.5 eV of the Fermi level the density of states, per eV and atom and averaged over about 0.1 eV, is highest (1.62) at +0.85 eV. Within 1.5 eV of the Fermi level it is lowest (0.49) at the lower end of that range.", "The remaining notes are on the crystal's structure and ground state.", "The crystal lies 10 meV per atom above another structure of this formula, one built by analogy with a form of TmFe₂, in space group Fd-3m.", "A non-collinear magnetic order, of which none was calculated, is likely to be lower.", "In its magnetic order, a distortion strains the crystal by up to 0.5% and shifts atoms by up to 0.10 Å, which is averaged out in the structure that is given."]}, "run_times": {"this_property": ["Our DFT code, r²SCAN single point with density of states (24 atoms, 112 k-points, 672-point k-mesh for the density of states, spin-polarised): 11 min on 16 vCPUs (AMD EPYC)."]}}